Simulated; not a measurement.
{"formula": "Pt3AuZn2", "space_group": "P4/mmm", "property": "Bader charges", "method": {"name": "r²SCAN, with Bader's analysis of the density", "program": "our DFT code", "known_error": "In our tests on over 100 crystals, our DFT code's and VASP's mean charges of an element differed by 0.01 e in the median, and by about 0.3 e at most, in perchlorates, where our DFT code's match a calculation with all the electrons."}, "notes": ["Sites are numbered by element in the order of the structure's list, and are given only where an element's atoms differ by 0.05 e or more.", "A Bader charge is not an oxidation state: in a salt it's usually smaller, and in an alloy it also counts how the atoms share the space.", "Our own script averages the atoms' charges, and gives any maximum of the density on a bond between two like atoms of a non-metal or metalloid to those atoms.", "Electrons between the atoms, as in an electride, count as an atom's unless the density has a maximum there.", "The values leave out spin–orbit coupling."], "structure": {"cell": {"a": 2.861, "c": 10.914}, "sites": [["Pt", "1a", 0, 0, 0], ["Pt", "2g", 0, 0, 0.312], ["Au", "1d", 0.5, 0.5, 0.5], ["Zn", "2h", 0.5, 0.5, 0.1592]], "relaxed_in": "r²SCAN", "starting_structure": "a calculated one from the Alexandria database"}, "values": {"mean_charges_e": {"Pt": -0.47, "Au": 0.03, "Zn": 0.69}, "charges_of_unlike_sites_e": {"Pt1": -0.65, "Pt2": -0.38}, "mean_basin_volumes_Å3": {"Pt": 17.7, "Au": 16.6, "Zn": 9.9}}, "ground_state": {"method": "r²SCAN", "program": "our DFT code", "energy_above_hull_meV_per_atom": 21, "magnetic_order": "none"}, "run_times": {"this_property": ["Our DFT code, r²SCAN single point with Bader charges (6 atoms, 972 k-points): 20 s on 4 vCPUs (AMD EPYC)."]}}